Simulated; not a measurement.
{"formula": "BiVO4", "space_group": "I4_1/a", "property": "the electronic and static permittivities, Born charges and optical vibrations at Γ", "method": {"name": "the dielectric response, starting from the crystal as relaxed in PBE+U (U = 2.4 eV on V)", "program": "our DFT code", "run_in": "PBE+U", "as_run": ["Our DFT code calculated the response to a field and the vibrations at Γ by perturbation theory in PBE+U, for the relaxed crystal."], "by_quantity": ["birefringence: PBE+U, of the electrons alone, at long wavelengths; in size", "refractive index: PBE+U, of the electrons alone, at long wavelengths"], "in_general": "Perturbation theory gives the electronic permittivity and, except in most magnets, the Born charges. Where it can't take the ground state's functional, another stands in. Harmonic vibrations give the ions' part. Against measurements, r²SCAN's electronic permittivity was typically 5% off (HSE06's 2%), at worst 31% high or 66% low, and the top frequency 3%. Across 120 crystals, r²SCAN's static permittivity was typically 4% off below 20, and 21% above. Our DFT code gives the electrons' response and force constants. A repeat uses VASP. Our own scripts take slopes where runs give only forces or Berry phases, impose symmetry and sum rules, find the modes, and apply Gonze and Lee's formulas."}, "notes": ["Our DFT code calculated the response to a field and the vibrations at Γ by perturbation theory in PBE+U, for the relaxed crystal."], "values": {"electronic_permittivity": 6.91, "static_permittivity": 83.5, "refractive_index": 2.628, "birefringence": 0.209, "lowest_optical_vibration_at_Γ_in_cm⁻¹": 51, "highest_vibration_at_Γ_without_the_longitudinal_shift_in_cm⁻¹": 791, "highest_vibration_at_Γ_with_the_longitudinal_shift_in_cm⁻¹": 847}, "structure": {"origin_choice": 2, "cell": {"a": 5.171, "c": 11.77}, "sites": [["Bi", "4a", 0, 0.25, 0.125], ["V", "4b", 0, 0.25, 0.625], ["O", "16f", 0.1392, -0.0011, 0.2968]], "relaxed_in": "PBE+U (U = 2.4 eV on V)", "starting_structure": "a calculated one from the Materials Project"}, "notes_on_the_results": {"notes": ["Electronic permittivity ε∞, with the ions held: 7.27 in the plane of a and b and 6.18 along c, with a mean of 6.91. Well below the gap and above the vibrations, the mean gives a refractive index of 2.628, and the birefringence is 0.209, with the lower index for a field along c.", "Born charges in e, as means over directions: Bi +5.78, V +5.05 (principal values +3.92, +5.62 and +5.62), O −2.71 (principal values −5.04, −2.16 and −0.93).", "Static permittivity, with the ions free and the cell held: 70.8 in the plane of a and b and 109 along c, with a mean of 83.5. Of the 76.6 that the ions add to the mean, 38.7 comes from the vibration at 96 cm⁻¹ (kinetic energy 50% O, 30% Bi and 20% V) and 33.0 from that at 56 cm⁻¹ (35% Bi, 35% O and 30% V). The polar vibrations' mean frequency, weighted by what each adds and taken over inverse squares, is 72 cm⁻¹.", "Optical vibrations at Γ, without the longitudinal shift, run from 51 to 791 cm⁻¹, and number 33. The lowest one's kinetic energy is 90% Bi, and the highest one's 100% O. With the field that a long polar wave brings, the highest frequency in any direction is 847 cm⁻¹, and that vibration's kinetic energy is 67% O and 32% V."]}, "run_times": {"this_calculation": ["Our DFT code, PBE+U DFPT Γ-point phonons, permittivity and Born charges with their ground state (12 atoms, 128 k-points, 128-point k-mesh for the field's response in a reduced basis): 2.0 min on 16 vCPUs (AMD EPYC)."]}}